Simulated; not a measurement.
{"formula": "Fe9Rh7", "space_group": "Pm-3m", "property": "relaxed structure and formation energy", "method": {"name": "r²SCAN", "program": "dft", "known_error": "On magnetic metals in our tests, it missed measured formation enthalpies by 0.08 eV per atom and volumes by 2% on average. Its competing phases and elements may have used any of our builds. Put on one zero, their energies agreed within 0.13 meV per atom in nine of ten, but about one magnetic run in fifty ended in another state."}, "notes": ["A learned potential took the relaxation's first steps, and DFT finished it. No distortion of lower symmetry was looked for, except any that an order of spins or orbitals brings, so the crystal may be unstable against one.", "The hull is built from a list of measured and predicted phases of these elements, in the same method. Most of those were relaxed by a learned potential and then loosely by DFT, which in a few left the potential's cell as it was.", "In our tests the cohesive energies of 22 transition metals missed by 0.4 eV per atom on average, and a compound carries its elements' errors in proportion.", "The states at the Fermi level are averaged over about 0.1 eV.", "A label such as Fe1 counts that element's sites, in the structure's order.", "The formation energy is relative to ferromagnetic bcc Fe and fcc Rh.", "Our list of phases has no other structure of this formula, so none was compared.", "r²SCAN puts the magnetic metals Cr, Fe and Co too low in energy beside many of their compounds, so one that has been made can seem unstable, most of all where that element is among its competing phases. In our tests, the formation energies of CoSb, Co₂P, Zr₂Co, HfCo₂, FeGe, FeSi and Cr₃Si lay about 0.1 to 0.2 eV per atom above measured ones, but those of Pt's alloys with Cr or Fe (CrPt₃, FePt, FePt₃ and Fe₃Pt) lay about as far below.", "The calculation leaves out spin–orbit coupling, which is strong on Rh, and can change or remove the moments, and with them the order and any gap.", "r²SCAN can give a metal moments that are too large, or that the real one lacks, and can choose the wrong order."], "structure": {"cell": {"a": 5.96}, "sites": [["Fe", "1a", 0, 0, 0], ["Fe", "8g", 0.2473, 0.2473, 0.2473], ["Rh", "1b", 0.5, 0.5, 0.5], ["Rh", "3c", 0, 0.5, 0.5], ["Rh", "3d", 0.5, 0, 0]], "relaxed_in": "r²SCAN", "before_relaxation": {"source": "a guess, made by putting other elements into another crystal's structure, and relaxing or resizing it with learned potentials", "space_group": "Pm-3m", "cell": {"a": 5.953}, "sites": [["Fe", "1a", 0, 0, 0], ["Fe", "8g", 0.2467, 0.2467, 0.2467], ["Rh", "1b", 0.5, 0.5, 0.5], ["Rh", "3c", 0, 0.5, 0.5], ["Rh", "3d", 0.5, 0, 0]]}}, "values": {"formation_energy_eV_per_atom": -0.226, "energy_above_hull_meV_per_atom": 0, "cohesive_energy_eV_per_atom": 5.23, "band_gap_eV": 0.0, "states_at_fermi_level_per_eV_per_atom": 0.61, "unenhanced_sommerfeld_coefficient_mJ_per_K2_per_mol_of_atoms": 1.44, "density_g_per_cm3": 9.59, "volume_Å3_per_atom": 13.23, "magnetic_order": "ferromagnetic", "kind_of_order_is_decided_in_this_method": true, "net_moment_μB_per_formula_unit": 36.03, "dimensions_of_bonding": 3, "is_polar": false, "nearest_neighbours_Å": {"Fe–Fe": 2.55, "Fe–Rh": 2.57}, "neighbours": {"Fe1": "8 Fe at 2.55 Å and 6 Rh at 2.98 Å", "Fe2": "7 Fe (1 at 2.55, 3 at 2.95 and 3 at 3.01 Å) and 7 Rh (3 at 2.57, 3 at 2.59 and 1 at 2.61 Å)", "Rh1": "8 Fe at 2.61 Å and 6 Rh at 2.98 Å", "Rh2": "8 Fe at 2.59 Å and 6 Rh at 2.98 Å", "Rh3": "10 Fe (8 at 2.57 and 2 at 2.98 Å) and 4 Rh at 2.98 Å"}, "lowest_mixture_of_other_formulas": [{"formula": "Fe5Rh3", "space_group": "Cmmm", "share_of_atoms": 0.5, "formation_energy_eV_per_atom": -0.212, "structure_is_from": "Alexandria"}, {"formula": "FeRh", "space_group": "Pm-3m", "share_of_atoms": 0.5, "formation_energy_eV_per_atom": -0.235, "structure_is_from": "the Materials Project"}], "energy_above_that_mixture_meV_per_atom": -2}, "notes_on_the_results": {"notes": ["The relaxed crystal is itself among the listed phases, one built by analogy with a form of Fe₉Co₇."]}, "run_times": {"relaxation_and_ground_state": ["The learned potential PET-OMat, first guess at the structure, which DFT may not use (16 atoms): 8 s on 4 vCPUs (Intel Xeon).", "r²SCAN single point, 6 runs (16 atoms): from 8 s (256 k-points, light settings) to 33 s (256 k-points, spin-polarised, light settings) on 4 vCPUs, summing to 2.1 min.", "r²SCAN single point, 11 runs (spin-polarised): from 11 s (16 atoms, 500 k-points) to 38 s (32 atoms, 192 k-points) on 16 vCPUs (AMD EPYC), summing to 3.6 min.", "r²SCAN relaxation, 3 runs (spin-polarised): from 15 s (16 atoms, 256 k-points, 5 steps) to 50 s (32 atoms, 100 k-points, 6 steps) on 16 vCPUs (AMD EPYC), summing to 1.7 min.", "r²SCAN single point (32 atoms, 128 k-points, spin-polarised, light settings): 42 s on 16 vCPUs (AMD EPYC).", "r²SCAN single point with band energies (16 atoms, 500 k-points, bands at 72 k-points, spin-polarised): 19 s on 16 vCPUs (AMD EPYC).", "Together these used 1.9 vCPU-hours."]}}